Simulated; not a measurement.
{"formula": "K2Be2Si3O9", "space_group": "P2_1/c", "property": "spin–orbit splittings at the band edges", "method": {"name": "r²SCAN with spin–orbit coupling", "program": "dft", "known_error": "In our tests on 11 semiconductors with no atom heavier than tellurium, r²SCAN's split-off energies were typically 5% under the measured ones (in Carrier and Wei, arXiv:cond-mat/0403409), while its gaps are usually too narrow, and its spin splittings have had only one test against measurement (Sakano et al., arXiv:1205.3005)."}, "notes": ["The bands, and so the gap, were made self-consistent with spin–orbit coupling, with no atom moved.", "The crystal has an inversion, which with time reversal keeps every level twofold, so no band's spins are split.", "Coordinates of k are in the reciprocal axes of the conventional cell.", "The remaining notes are on the crystal's structure and ground state.", "The gap in r²SCAN is typically 20 to 30% too narrow, by our tests."], "structure": {"cell": {"a": 10.213, "b": 6.909, "c": 12.119, "beta": 106.83}, "sites": [["K", "4e", 0.0394, 0.1283, 0.3565], ["K", "4e", 0.4401, 0.6111, 0.8525], ["Be", "4e", 0.0703, 0.5907, 0.4577], ["Be", "4e", 0.4358, 0.5725, 0.5575], ["Si", "4e", 0.2429, 0.1809, 0.1269], ["Si", "4e", 0.2576, 0.0314, 0.8183], ["Si", "4e", 0.2617, 0.6141, 0.0799], ["O", "4e", 0.0994, 0.0731, 0.0667], ["O", "4e", 0.1211, 0.6984, -0.0008], ["O", "4e", 0.123, 0.5063, 0.3561], ["O", "4e", 0.2421, 0.2461, 0.7563], ["O", "4e", 0.2594, 0.1221, 0.555], ["O", "4e", 0.264, 0.626, 0.2173], ["O", "4e", 0.3739, 0.049, 0.1406], ["O", "4e", 0.3983, 0.0187, 0.9219], ["O", "4e", 0.3984, 0.7021, 0.0599]], "relaxed_in": "r²SCAN", "starting_structure": "a measured one from the Crystallography Open Database"}, "values": {"r²SCAN_gap_without_the_coupling_eV": 5.54, "r²SCAN_gap_with_the_coupling_eV": 5.54, "valence_top_at": "near k = (0.25, 0.42, −0.42)", "conduction_bottom_at": "Γ", "valence_spin_splitting_meV": 0, "valence_spin_splitting_coefficient_α_eV_Å": 0, "conduction_spin_splitting_meV": 0, "conduction_spin_splitting_coefficient_α_eV_Å": 0}, "ground_state": {"method": "r²SCAN", "program": "dft", "energy_above_hull_meV_per_atom": 0, "magnetic_order": "none"}, "notes_on_the_results": {"notes": ["Without the coupling, neither edge is a threefold level that lies clear of the other bands, so no split-off energy is given."]}, "run_times": {"this_property": ["r²SCAN+SOC single point with band energies (64 atoms, 12 k-points, with a search for the band edges over many further k-points): 51 s on 16 vCPUs (AMD EPYC)."]}}